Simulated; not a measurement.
{"formula": "NbRuB3", "space_group": "Cmcm", "property": "Bader charges", "method": {"name": "r²SCAN, with Bader's analysis of the density", "program": "our DFT code", "known_error": "In our tests on over 100 crystals, our DFT code's and VASP's mean charges of an element differed by 0.01 e in the median, and by about 0.3 e at most, in perchlorates, where our DFT code's match a calculation with all the electrons."}, "notes": ["Sites are numbered by element in the order of the structure's list, and are given only where an element's atoms differ by 0.05 e or more.", "A Bader charge is not an oxidation state: in a salt it's usually smaller, and in an alloy it also counts how the atoms share the space.", "Our own script averages the atoms' charges, and gives any maximum of the density on a bond between two like atoms of a non-metal or metalloid to those atoms.", "Electrons between the atoms, as in an electride, count as an atom's unless the density has a maximum there."], "caution": "The crystal's structure or ground state is in some doubt; see the notes after the results.", "values": {"mean_charges_e": {"Nb": 1.49, "Ru": 0.06, "B": -0.51}, "charges_of_unlike_sites_e": {"B1": -0.55, "B2": -0.77, "B3": -0.22}, "mean_basin_volumes_Å3": {"Nb": 11.1, "Ru": 13.1, "B": 7.6}}, "structure": {"cell": {"a": 3.343, "b": 18.376, "c": 3.068}, "sites": [["Nb", "4c", 0, 0.0736, 0.25], ["Ru", "4c", 0, 0.7993, 0.25], ["B", "4c", 0, 0.375, 0.25], ["B", "4c", 0, 0.4752, 0.25], ["B", "4c", 0, 0.6786, 0.25]], "relaxed_in": "r²SCAN", "starting_structure": "a calculated one from the Alexandria database"}, "ground_state": {"method": "r²SCAN", "program": "our DFT code", "energy_above_hull_meV_per_atom": 0, "magnetic_order": "antiferromagnetic", "kind_of_order_is_decided_in_this_method": false}, "notes_on_the_results": {"notes": ["The remaining notes are on the crystal's structure and ground state.", "The magnetic order is undecided, since the lowest states are too close to rank with confidence. Only some starts reach its moments, and DFT often gives such a metal moments that the real one lacks, so this one's may not be real."]}, "run_times": {"this_property": ["Our DFT code, r²SCAN single point with Bader charges (20 atoms, 480 k-points, spin-polarised): 69 s on 16 vCPUs (AMD EPYC)."]}}